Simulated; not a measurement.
{"what": "Decomposition of Al(CH3)ClI in the gas", "formula": "AlCH3ClI", "about": "The first step by which one uncharged molecule falls into two, in the gas, which competes with atomic layer deposition. Routes of several steps, chains of radicals, reactions between molecules and those on surfaces weren't searched, and any of them can be far faster. The molecule is a precursor, a co-reactant or a possible by-product of a cycle that deposits a conductor, and may never have been made. Formulas show which atoms are joined, and no multiple bonds.", "method": {"program": "The DFT code, in Gaussian basis sets, with all electrons and scalar relativity (X2C), but for the values that are marked as in plane waves.", "search": "The learned potential OrbMol-v2 searched each species' shapes, conformers and spins. It also ranked the breaking of every bond outside a ring, and the usual eliminations, in which an atom or group moves through a ring of up to six to another that then leaves. It sought the saddles of up to six with low products. DFT followed the loss of each ligand from a metal, and what the potential found likeliest of the rest. Retro-ene steps, those that break two bonds of a ring, and most within one alkyl group weren't searched.", "structures": "The lowest few forms of each low spin, and the saddles, were relaxed in PBE0-D3(BJ), which also gave the harmonic vibrations. That used x2c-TZVPPall on C and H, and the energies' basis on other atoms.", "energies": "Single points on those structures, each with a search for lower electronic states, in x2c-TZVPPall (quadruple zeta from K on) with added diffuse functions, and with no counterpoise correction. Open shells are unrestricted, and so is a singlet where that lowers it. Each species has the spin that is lowest in ωB97M-V, which is the main method, and a saddle has the molecule's. ωB97M(2) is a double hybrid, which can fail badly for a partly filled d shell.", "CCSD(T)": "On restricted Hartree–Fock orbitals, in x2c-TZVPPall, plus MP2's change on going to x2c-QZVPPall with added diffuse functions. Hf to Hg instead have cc-pwCVTZ-PP and cc-pwCVQZ-PP, with core potentials. The valence is correlated, with any shells just under it. It isn't extrapolated to a complete basis.", "plane_waves": "Four functionals that are used on metals' surfaces are shown for comparison, and enter no rate. They are PAW single points on the same structures and spins, with 10 Å or more between periodic images, and cutoffs centred on 510 or 570 eV. RPBE has no dispersion, and optB88-vdW is close kin to rev-vdW-DF2, so their agreement shows little.", "thermal_terms": "An ideal gas of rigid rotors with unscaled harmonic vibrations, in one conformer. The entropy of modes under about 100 cm⁻¹ is damped by Grimme's formula. All the methods share these terms, and the spin–orbit shift.", "charges_and_bond_orders": "Intrinsic charges come from the DFT code's own form of intrinsic atomic orbitals, and bond orders are Wiberg–Mayer indices in similar orbitals.", "rates": "A channel with a saddle has transition-state theory's rate, with no tunnelling. One without is a rough ceiling, as no path was calculated: the equilibrium constant, times the rate at which its products would rejoin at every collision of hard spheres 5 Å across. That ceiling and kT/h cap every channel. A barrier to rejoining, a change of spin or the need to line up can make the real rate lower by powers of ten. Each is then slowed to 100 Pa of N2 by Lindemann and Hinshelwood's formula, with strong collisions and harmonic states. They're forward rates alone, and an error of 10 kJ/mol changes one 8-fold at 300 °C. The shared entropies' error can be tenfold too, and isn't in the spread."}, "check_against_measurements": "On 36 measured main-group bond enthalpies (nearly all to H, halogens or alkyls, and none of them to Ga or In), ωB97M-V is off by a mean of 10 kJ/mol (3.1%), and passes the marks that were set beforehand. A check on 9 measured activation energies (of β-hydride elimination from alkyls of B, Al and Ga, and of the decay of SiH4, Si2H6 and GeH4) missed its marks, as only 5 gave a saddle in PBE0. With ωB97M-V added for such saddles, 9 of the same cases give one, and ωB97M-V is off by a mean of 10 kJ/mol (6.3%), and most on Si2H6, whose saddle lies under its products. Its changes between like molecules are 83% off, and too few are clear for a verdict. Those had too few cases like this molecule's fastest channel to check it. Against 5 measured rates of silanes' and aluminium alkyls' eliminations at high pressure, the rates were off by a mean factor of 18.1 in ωB97M-V, 19.8 in PBE0-D3(BJ) and 86.0 in r²SCAN-D4. As free-energy barriers, in ωB97M-V, 8 differences between them of over 0.2 eV (0.68 on average) were 29% off, and 100% had the right sign. So ωB97M-V missed our pass mark (tenfold, with differences under 50% off and 85% right in sign). No transition metal's rate was checked, nor the slowing at low pressure.", "searched": {"starts_of_the_molecule": 28, "channels_ranked_by_the_learned_potential": 9, "saddles_sought": 2, "saddles_that_it_found": 2}, "doubts": ["Some of these results are doubtful; see the notes after them."], "channels": [{"reaction": "Al(CH3)ClI → AlClI + CH3", "how": "a ligand leaves the metal", "products_less_the_molecule": {"enthalpy_at_298_K_kJ_per_mol": {"ωB97M-V": 349.0, "PBE0-D3(BJ)": 327.6, "r²SCAN-D4": 313.9, "ωB97M(2)": 346.0, "CCSD(T)": 340.2}, "agreement": "They agree on its sign, and span 35 kJ/mol, or 10% of ωB97M-V's.", "the_same_in_plane_waves": {"rev-vdW-DF2": 320.4, "r²SCAN+rVV10": 314.3, "optB88-vdW": 317.3, "RPBE": 298.3}, "spin–orbit_shift_within_those_kJ_per_mol (self-consistent two-component PBE0's)": -0.7, "PBE0-D3(BJ)_entropy_at_298_K_and_1_bar_J_per_mol_K": 142}, "ceiling_on_the_forward_rate_at_300_°C": {"log10_per_s_in_100_Pa_of_N2": {"ωB97M-V": -14.4, "PBE0-D3(BJ)": -12.6, "r²SCAN-D4": -11.5, "ωB97M(2)": -14.2, "CCSD(T)": -13.7}, "in_ωB97M-V": {"at_high_pressure": {"log10_per_s": -14.2, "Arrhenius_energy_kJ_per_mol": 349, "log10_of_the_prefactor_per_s": 17.5}, "log10_of_the_share_of_10_Pa_of_this_reactant_that_this_step_alone_would_split_at_equilibrium": -10.1}}}, {"reaction": "Al(CH3)ClI → Al(CH3)Cl + I", "how": "a ligand leaves the metal", "products_less_the_molecule": {"enthalpy_at_298_K_kJ_per_mol": {"ωB97M-V": 342.3, "PBE0-D3(BJ)": 337.8, "r²SCAN-D4": 336.0, "ωB97M(2)": 349.0, "CCSD(T)": 347.6}, "agreement": "They agree on its sign, and span 13 kJ/mol, or 4% of ωB97M-V's.", "the_same_in_plane_waves": {"rev-vdW-DF2": 326.0, "r²SCAN+rVV10": 336.9, "optB88-vdW": 324.6, "RPBE": 305.9}, "spin–orbit_shift_within_those_kJ_per_mol (self-consistent two-component PBE0's)": -32.0, "PBE0-D3(BJ)_entropy_at_298_K_and_1_bar_J_per_mol_K": 120}, "ceiling_on_the_forward_rate_at_300_°C": {"log10_per_s_in_100_Pa_of_N2": {"ωB97M-V": -15.2, "PBE0-D3(BJ)": -14.8, "r²SCAN-D4": -14.6, "ωB97M(2)": -15.8, "CCSD(T)": -15.7}, "in_ωB97M-V": {"at_high_pressure": {"log10_per_s": -15.2, "Arrhenius_energy_kJ_per_mol": 341, "log10_of_the_prefactor_per_s": 15.9}, "log10_of_the_share_of_10_Pa_of_this_reactant_that_this_step_alone_would_split_at_equilibrium": -10.4}}}, {"reaction": "Al(CH3)ClI → AlCl + CH3I", "how": "C and I join and leave the same Al", "products_less_the_molecule": {"enthalpy_at_298_K_kJ_per_mol": {"ωB97M-V": 250.6, "PBE0-D3(BJ)": 264.3, "r²SCAN-D4": 281.2, "ωB97M(2)": 253.8, "CCSD(T)": 256.2}, "agreement": "They agree on its sign, and span 31 kJ/mol, or 12% of ωB97M-V's.", "the_same_in_plane_waves": {"rev-vdW-DF2": 235.1, "r²SCAN+rVV10": 280.8, "optB88-vdW": 237.0, "RPBE": 229.2}, "spin–orbit_shift_within_those_kJ_per_mol (self-consistent two-component PBE0's)": -1.0, "PBE0-D3(BJ)_entropy_at_298_K_and_1_bar_J_per_mol_K": 114}, "saddle": {"notes": "It's the lowest of 16 tries with the learned potential, refined in PBE0-D3(BJ). It was followed downhill to both sides in PBE0-D3(BJ).", "over_the_molecule": {"enthalpy_at_298_K_kJ_per_mol": {"ωB97M-V": 395.5, "PBE0-D3(BJ)": 378.1, "r²SCAN-D4": 376.3, "ωB97M(2)": 401.5, "CCSD(T)": 392.4}, "agreement": "They agree on its sign, and span 25 kJ/mol, or 6% of ωB97M-V's.", "the_same_in_plane_waves": {"rev-vdW-DF2": 338.6, "r²SCAN+rVV10": 374.3, "optB88-vdW": 338.9, "RPBE": 343.6}, "spin–orbit_shift_within_those_kJ_per_mol (self-consistent two-component PBE0's)": -7.6, "PBE0-D3(BJ)_entropy_at_298_K_and_1_bar_J_per_mol_K": -5}, "in_PBE0-D3(BJ)": {"imaginary_wavenumber_cm⁻¹": 892, "breaking": [{"bond": "Al–C", "length_Å": 2.618, "PBE0_order": 0.41}, {"bond": "Al–I", "length_Å": 2.734, "PBE0_order": 0.75}], "forming": [{"bond": "C–I", "length_Å": 2.583, "PBE0_order": 0.57}], "atoms_Å": "Al 0.000 0.000 0.000; C 1.860 -0.567 -1.754; H 1.820 0.518 -1.713; H 2.072 -0.934 -2.749; H 2.411 -1.065 -0.967; Cl -0.806 1.860 -0.715; I -0.445 -1.674 -2.116"}}, "forward_rate_at_300_°C": {"log10_per_s_in_100_Pa_of_N2": {"ωB97M-V": -23.2, "PBE0-D3(BJ)": -21.6, "r²SCAN-D4": -21.5, "ωB97M(2)": -23.8, "CCSD(T)": -23.0}, "in_ωB97M-V": {"at_high_pressure": {"log10_per_s": -23.2, "Arrhenius_energy_kJ_per_mol": 400, "log10_of_the_prefactor_per_s": 13.2}, "log10_of_the_share_of_10_Pa_of_this_reactant_that_this_step_alone_would_split_at_equilibrium": -6.4}}}, {"reaction": "Al(CH3)ClI → AlI + CH3Cl", "how": "Cl and C join and leave the same Al", "products_less_the_molecule": {"enthalpy_at_298_K_kJ_per_mol": {"ωB97M-V": 284.2, "PBE0-D3(BJ)": 290.7, "r²SCAN-D4": 312.0, "ωB97M(2)": 285.3, "CCSD(T)": 290.8}, "agreement": "They agree on its sign, and span 28 kJ/mol, or 10% of ωB97M-V's.", "the_same_in_plane_waves": {"rev-vdW-DF2": 266.2, "r²SCAN+rVV10": 312.4, "optB88-vdW": 269.9, "RPBE": 257.9}, "spin–orbit_shift_within_those_kJ_per_mol (self-consistent two-component PBE0's)": -0.3, "PBE0-D3(BJ)_entropy_at_298_K_and_1_bar_J_per_mol_K": 115}, "saddle": {"notes": "It's the lowest of 16 tries with the learned potential, refined in PBE0-D3(BJ). It was followed downhill to both sides in PBE0-D3(BJ).", "over_the_molecule": {"enthalpy_at_298_K_kJ_per_mol": {"ωB97M-V": 424.5, "PBE0-D3(BJ)": 408.8, "r²SCAN-D4": 406.8, "ωB97M(2)": 430.1, "CCSD(T)": 427.0}, "agreement": "They agree on its sign, and span 23 kJ/mol, or 5% of ωB97M-V's.", "the_same_in_plane_waves": {"rev-vdW-DF2": 367.4, "r²SCAN+rVV10": 405.2, "optB88-vdW": 368.1, "RPBE": 373.6}, "spin–orbit_shift_within_those_kJ_per_mol (self-consistent two-component PBE0's)": -0.6, "PBE0-D3(BJ)_entropy_at_298_K_and_1_bar_J_per_mol_K": -2}, "in_PBE0-D3(BJ)": {"imaginary_wavenumber_cm⁻¹": 770, "breaking": [{"bond": "Al–Cl", "length_Å": 2.303, "PBE0_order": 0.69}, {"bond": "Al–C", "length_Å": 2.715, "PBE0_order": 0.36}], "forming": [{"bond": "C–Cl", "length_Å": 2.254, "PBE0_order": 0.5}], "atoms_Å": "Al 0.000 0.000 0.000; C 2.367 -0.013 1.331; H 2.784 0.547 0.506; H 2.122 -1.057 1.161; H 2.766 0.207 2.311; Cl 0.491 1.050 1.990; I -1.099 -2.188 0.758"}}, "forward_rate_at_300_°C": {"log10_per_s_in_100_Pa_of_N2": {"ωB97M-V": -25.8, "PBE0-D3(BJ)": -24.3, "r²SCAN-D4": -24.1, "ωB97M(2)": -26.3, "CCSD(T)": -26.0}, "in_ωB97M-V": {"at_high_pressure": {"log10_per_s": -25.8, "Arrhenius_energy_kJ_per_mol": 428, "log10_of_the_prefactor_per_s": 13.3}, "log10_of_the_share_of_10_Pa_of_this_reactant_that_this_step_alone_would_split_at_equilibrium": -7.9}}}, {"reaction": "Al(CH3)ClI → Al(CH3)I + Cl", "how": "a ligand leaves the metal", "products_less_the_molecule": {"enthalpy_at_298_K_kJ_per_mol": {"ωB97M-V": 496.9, "PBE0-D3(BJ)": 477.0, "r²SCAN-D4": 481.3, "ωB97M(2)": 490.3, "CCSD(T)": 486.9}, "agreement": "They agree on its sign, and span 20 kJ/mol, or 4% of ωB97M-V's.", "the_same_in_plane_waves": {"rev-vdW-DF2": 470.2, "r²SCAN+rVV10": 482.0, "optB88-vdW": 467.7, "RPBE": 448.5}, "spin–orbit_shift_within_those_kJ_per_mol (self-consistent two-component PBE0's)": -4.0, "PBE0-D3(BJ)_entropy_at_298_K_and_1_bar_J_per_mol_K": 123}, "ceiling_on_the_forward_rate_at_300_°C": {"log10_per_s_in_100_Pa_of_N2": {"ωB97M-V": -29.0, "PBE0-D3(BJ)": -27.1, "r²SCAN-D4": -27.5, "ωB97M(2)": -28.4, "CCSD(T)": -28.0}, "in_ωB97M-V": {"at_high_pressure": {"log10_per_s": -29.0, "Arrhenius_energy_kJ_per_mol": 496, "log10_of_the_prefactor_per_s": 16.3}, "log10_of_the_share_of_10_Pa_of_this_reactant_that_this_step_alone_would_split_at_equilibrium": -17.4}}}], "these_channels_together": {"conditions": "10 Pa of the vapour in 100 Pa of N2. In ωB97M-V at 300 °C the fastest is Al(CH3)ClI → AlClI + CH3, which has only a ceiling. It's for single molecules, with no oligomer counted.", "fastest_of_them_at_300_°C": "the same in every method", "log10_of_the_ceiling_on_the_forward_rate_per_s": {"100 °C": {"ωB97M-V": -31.2, "PBE0-D3(BJ)": -28.3, "r²SCAN-D4": -26.4, "ωB97M(2)": -30.9, "CCSD(T)": -30.1}, "200 °C": {"ωB97M-V": -21.0, "PBE0-D3(BJ)": -18.7, "r²SCAN-D4": -17.3, "ωB97M(2)": -20.7, "CCSD(T)": -20.1}, "300 °C": {"ωB97M-V": -14.4, "PBE0-D3(BJ)": -12.6, "r²SCAN-D4": -11.5, "ωB97M(2)": -14.1, "CCSD(T)": -13.7}, "400 °C": {"ωB97M-V": -9.8, "PBE0-D3(BJ)": -8.4, "r²SCAN-D4": -7.5, "ωB97M(2)": -9.7, "CCSD(T)": -9.3}}, "spread_across_methods_in_powers_of_ten": {"100 °C": 4.8, "200 °C": 3.7, "300 °C": 2.9, "400 °C": 2.3}, "°C_at_which_the_ceiling_on_the_forward_rate_reaches_0.01_per_s": {"ωB97M-V": 715, "PBE0-D3(BJ)": 670, "r²SCAN-D4": 640, "ωB97M(2)": 715, "CCSD(T)": 705}, "°C_at_which_Al(CH3)ClI → AlClI + CH3_alone_would_split_1%_of_10_Pa_of_its_reactant_at_equilibrium": {"ωB97M-V": "over 800", "PBE0-D3(BJ)": "over 800", "r²SCAN-D4": 775, "ωB97M(2)": "over 800", "CCSD(T)": "over 800"}}, "species": [{"species": "Al(CH3)ClI", "spin_in_ωB97M-V": "singlet", "in_PBE0-D3(BJ)": {"ligands": [{"ligand": "CH3", "count": 1, "distances_Å": {"Al–C": [1.93]}, "summed_bond_order": 0.84, "intrinsic_charge_e": -0.34}, {"ligand": "Cl", "count": 1, "distances_Å": {"Al–Cl": [2.093]}, "summed_bond_order": 0.95, "intrinsic_charge_e": -0.37}, {"ligand": "I", "count": 1, "distances_Å": {"Al–I": [2.465]}, "summed_bond_order": 1.1, "intrinsic_charge_e": -0.2}], "centre's_charge_e": {"intrinsic": 0.91, "Bader": 2.28}, "dipole_moment_D": 1.88, "highest_filled_level_eV": -7.84, "orbital_gap_eV": 6.61, "zero_point_energy_kJ_per_mol": 100.0, "entropy_at_298_K_J_per_mol_K": 367, "atoms_Å": "Al 0.000 0.000 0.000; C 1.911 -0.134 -0.234; H 2.307 0.783 -0.677; H 2.184 -0.979 -0.866; H 2.397 -0.259 0.738; Cl -0.846 1.670 0.937; I -1.561 -1.753 -0.753"}}, {"species": "Al(CH3)Cl", "spin_in_ωB97M-V": "doublet", "in_PBE0-D3(BJ)": {"ligands": [{"ligand": "CH3", "count": 1, "distances_Å": {"Al–C": [1.962]}, "summed_bond_order": 0.88, "intrinsic_charge_e": -0.34}, {"ligand": "Cl", "count": 1, "distances_Å": {"Al–Cl": [2.122]}, "summed_bond_order": 0.99, "intrinsic_charge_e": -0.39}], "centre's_charge_e": {"intrinsic": 0.73, "Bader": 1.53}, "atoms_Å": "Al 0.000 0.000 0.000; C -0.982 -0.572 1.599; H -0.398 -0.479 2.515; H -1.286 -1.615 1.474; H -1.889 0.033 1.691; Cl -1.047 -0.148 -1.840"}}, {"species": "I", "spin_in_ωB97M-V": "doublet"}, {"species": "AlClI", "spin_in_ωB97M-V": "doublet", "in_PBE0-D3(BJ)": {"ligands": [{"ligand": "Cl", "count": 1, "distances_Å": {"Al–Cl": [2.104]}, "summed_bond_order": 1.0, "intrinsic_charge_e": -0.35}, {"ligand": "I", "count": 1, "distances_Å": {"Al–I": [2.491]}, "summed_bond_order": 1.17, "intrinsic_charge_e": -0.17}], "centre's_charge_e": {"intrinsic": 0.53, "Bader": 1.52}, "atoms_Å": "Al 0.000 0.000 0.000; Cl 0.953 1.036 1.564; I 0.492 -2.418 -0.336"}}, {"species": "CH3", "spin_in_ωB97M-V": "doublet", "in_PBE0-D3(BJ)": {"bond_lengths_Å": {"C–H": [1.08]}, "atoms_Å": "C 0.000 0.000 0.000; H 0.208 0.568 0.894; H -0.318 -1.029 0.076; H 0.110 0.460 -0.970"}}, {"species": "Al(CH3)I", "spin_in_ωB97M-V": "doublet", "in_PBE0-D3(BJ)": {"ligands": [{"ligand": "CH3", "count": 1, "distances_Å": {"Al–C": [1.963]}, "summed_bond_order": 0.88, "intrinsic_charge_e": -0.34}, {"ligand": "I", "count": 1, "distances_Å": {"Al–I": [2.511]}, "summed_bond_order": 1.15, "intrinsic_charge_e": -0.22}], "centre's_charge_e": {"intrinsic": 0.56, "Bader": 1.45}, "atoms_Å": "Al 0.000 0.000 0.000; C -0.707 -0.565 1.742; H 0.005 -0.428 2.556; H -0.984 -1.622 1.685; H -1.613 0.008 1.961; I -1.545 -0.248 -1.964"}}, {"species": "Cl", "spin_in_ωB97M-V": "doublet"}, {"species": "AlCl", "spin_in_ωB97M-V": "singlet", "in_PBE0-D3(BJ)": {"ligands": [{"ligand": "Cl", "count": 1, "distances_Å": {"Al–Cl": [2.147]}, "summed_bond_order": 1.04, "intrinsic_charge_e": -0.4}], "centre's_charge_e": {"intrinsic": 0.4, "Bader": 0.85}, "atoms_Å": "Al 0.000 0.000 0.000; Cl 1.008 1.030 1.591"}}, {"species": "CH3I", "spin_in_ωB97M-V": "singlet", "in_PBE0-D3(BJ)": {"bond_lengths_Å": {"C–H": [1.08], "C–I": [2.13]}, "atoms_Å": "C 0.000 0.000 0.000; H 0.431 0.992 0.086; H -1.000 0.042 -0.417; H 0.640 -0.656 -0.580; I -0.151 -0.813 1.962"}}, {"species": "AlI", "spin_in_ωB97M-V": "singlet", "in_PBE0-D3(BJ)": {"ligands": [{"ligand": "I", "count": 1, "distances_Å": {"Al–I": [2.556]}, "summed_bond_order": 1.24, "intrinsic_charge_e": -0.24}], "centre's_charge_e": {"intrinsic": 0.24, "Bader": 0.77}, "atoms_Å": "Al 0.000 0.000 0.000; I -1.262 1.997 -0.976"}}, {"species": "CH3Cl", "spin_in_ωB97M-V": "singlet", "in_PBE0-D3(BJ)": {"bond_lengths_Å": {"C–H": [1.09], "C–Cl": [1.77]}, "atoms_Å": "C 0.000 0.000 0.000; H 0.423 0.991 0.134; H -1.004 0.070 -0.408; H 0.633 -0.596 -0.652; Cl -0.089 -0.795 1.583"}}], "relaxed_again_in_plane_waves": {"method": "From the same search, relaxed in rev-vdW-DF2 with the spin held, and with vibrations by finite differences. Its entropy is harmonic, at 1 bar, with softer modes raised to 50 cm⁻¹.", "species": [{"species": "Al(CH3)ClI", "in_rev-vdW-DF2": {"spin": "singlet", "entropy_at_298_K_J_per_mol_K": 367, "wavenumbers_cm⁻¹_(imaginary_as_negative)": "-16 110 134 164 294 500 646 664 702 1186 1399 1400 2946 3016 3042"}}]}, "notes_on_the_results": {"doubts": ["The DFT code warned of the saddle of Al(CH3)ClI → AlCl + CH3I in ωB97M-V (changed spin), so that method's value is less sure.", "The DFT code warned of the saddle of Al(CH3)ClI → AlCl + CH3I in ωB97M(2) (changed spin), so that method's value is less sure.", "The DFT code warned of the saddle of Al(CH3)ClI → AlCl + CH3I in r²SCAN-D4 (changed spin), so that method's value is less sure.", "The DFT code warned of the saddle of Al(CH3)ClI → AlI + CH3Cl in ωB97M-V (changed spin), so that method's value is less sure.", "The DFT code warned of the saddle of Al(CH3)ClI → AlI + CH3Cl in ωB97M(2) (changed spin), so that method's value is less sure.", "The DFT code warned of the saddle of Al(CH3)ClI → AlI + CH3Cl in r²SCAN-D4 (changed spin), so that method's value is less sure."]}, "run_times": ["search over shapes, conformers and spins, with the learned potential OrbMol-v2, 9 runs (2 to 7 atoms): 12 to 30 s each on 4 vCPUs (AMD EPYC, Intel Xeon).", "rev-vdW-DF2 relaxations and vibrations in plane waves, in the DFT code (7 atoms): 560 s on 8 vCPUs (AMD EPYC).", "single points in four functionals in plane waves, in the DFT code, 14 runs (1 to 7 atoms): 67 to 604 s each on 8 vCPUs (AMD EPYC, Intel Xeon).", "PBE0-D3(BJ) relaxations and vibrations, in the DFT code, 11 runs (1 to 7 atoms): 5 to 174 s each on 4 vCPUs (AMD EPYC).", "single points in four functionals, with PBE0's charges and bond orders, in the DFT code, 13 runs (1 to 7 atoms): 4 to 159 s each on 4 vCPUs (AMD EPYC).", "survey of the ways to fall apart, with the learned potential OrbMol-v2 (7 atoms): 29 s on 4 vCPUs (AMD EPYC).", "PBE0 single points without and with spin–orbit coupling, in the DFT code, 13 runs (1 to 7 atoms): 3 to 83 s each on 4 vCPUs (AMD EPYC).", "CCSD(T) in a triple-zeta basis, and MP2 in a quadruple-zeta one, in the DFT code, 7 runs (3 to 7 atoms): 8 to 44 s each on 8 vCPUs (AMD EPYC).", "CCSD(T) in a triple-zeta basis, and MP2 in a quadruple-zeta one, in the DFT code, 6 runs (1 to 5 atoms): 3 to 7 s each on 4 vCPUs (AMD EPYC).", "search for a saddle point, with the learned potential OrbMol-v2, 2 runs (7 atoms): 63 to 83 s each on 4 vCPUs (AMD EPYC, Intel Xeon).", "PBE0-D3(BJ) saddle search and vibrations, in the DFT code, 2 runs (7 atoms): 581 to 582 s each on 4 vCPUs (AMD EPYC)."]}